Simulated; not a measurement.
{"formula": "Ni5Pt6Zn", "space_group": "Immm", "property": "magnetic ground state among collinear orders", "method": {"name": "r²SCAN", "program": "dft", "known_error": "On metals of V to Ni other than oxides and halides in our tests, it told rightly whether a magnet has a net moment or is an antiferromagnet in 82 of 96, made strong magnets' net moments 14% too large on average, and gave moments to 13 of 22 that have no magnetic order. Its competing phases and elements may have used any of our builds. Put on one zero, their energies agreed within 0.13 meV per atom in nine of ten, but about one magnetic run in fifty ended in another state."}, "notes": ["The moments are spins alone, and a site's is that within a sphere whose radius is about 0.4 of its atom's shortest bond.", "A label such as Ni1 counts that element's sites, in the structure's order.", "The values with spin–orbit coupling rest on a further run, with no atom moved and the spins started along c. All the others leave it out.", "Moments that are too large can reverse the polarisation's sign, as they do in iron.", "In our tests r²SCAN made most magnetic metals' net moments too large, a few by over half. A weak moment can be several times too large, and even a large one may not be real."], "caution": "Some of these results are doubtful; see the notes after them.", "structure": {"cell": {"a": 3.862, "b": 7.142, "c": 11.575}, "sites": [["Ni", "2a", 0, 0, 0], ["Ni", "4i", 0, 0, 0.3331], ["Ni", "4j", 0.5, 0, 0.1687], ["Pt", "4h", 0, 0.2563, 0.5], ["Pt", "8l", 0, 0.2473, 0.1676], ["Zn", "2d", 0.5, 0, 0.5]], "relaxed_in": "r²SCAN", "starting_structure": "a calculated one from the Alexandria database"}, "values": {"magnetic_order": "ferromagnetic", "kind_of_order_is_decided_in_this_method": true, "net_moment_μB_per_formula_unit": 6.52, "magnetisation_T": 0.48, "site_moments_μB": {"Ni1": 1.08, "Ni2": 0.99, "Ni3": 0.94, "Pt1": 0.32, "Pt2": 0.34}, "spin_polarisation_at_fermi_level_percent": -60, "with_spin_orbit": {"sizes_of_spin_moments_μB": {"Ni": {"from": 0.91, "to": 1.05}, "Pt": 0.32}, "net_spin_moment_μB_per_formula_unit": 6.33}, "without_it_on_the_same_k_points": {"sizes_of_spin_moments_μB": {"Ni": {"from": 0.95, "to": 1.08}, "Pt": 0.33}, "net_spin_moment_μB_per_formula_unit": 6.57}, "list_of_orders": [{"order": "parallel spins", "energy_meV_per_magnetic_atom": 0}, {"order": "spins opposed in none of the Ni2–Ni3 pairs at 2.71 Å, half at 3.57 Å and none of the Ni2–Ni2 pairs at 3.87 Å", "energy_meV_per_magnetic_atom": 29}, {"order": "spins opposed in all of the Ni2–Ni3 pairs at 2.71 Å, all at 3.57 Å and none of the Ni2–Ni2 pairs at 3.87 Å", "energy_meV_per_magnetic_atom": 35}]}, "ground_state": {"method": "r²SCAN", "program": "dft", "energy_above_hull_meV_per_atom": 8}, "notes_on_the_results": {"notes": ["By their coarse meshes of k-points, the list's energies can be several meV off.", "The polarisation is averaged over about 0.1 eV, and is negative since it favours the minority spin.", "This is the lowest state found from 23 collinear starts. The list's distances and energies, per Ni, are from rougher runs with fewer k-points, on the structure relaxed from parallel spins. With the two compared states relaxed and with the full k-points, the best other state of short period (spins opposed in all of the Ni2–Ni3 pairs at 2.71 Å, all at 3.57 Å and none of Ni2–Ni2 at 3.87 Å) lies 34 meV per Ni higher. An order that turns over less often, as with two layers up and two down, or unevenly, as with one spin in four, lies closer to parallel spins, at +29 meV per Ni in the rougher runs, but isn't counted as the best other state. The list leaves out further states, from +38 up."]}}